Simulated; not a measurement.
{"material": "In₀.₁₈₇₅Al₀.₈₁₂₅As/Si₀.₀₉₃₇₅Ge₀.₉₀₆₂₅ on Ge(110)", "family": "junctions between semiconductors of different families", "design": {"substrate": "Ge", "face": "110", "first": "In0.1875Al0.8125As", "second": "Si0.09375Ge0.90625"}, "junction": "In₀.₁₈₇₅Al₀.₈₁₂₅As/Si₀.₀₉₃₇₅Ge₀.₉₀₆₂₅ on Ge(110)", "substrate": "Ge", "face": "110", "method": "VASP. Each layer is strained to the substrate's lattice and relaxed in r²SCAN+rVV10. Its band edges are HSE06's, plus the shift that spin–orbit coupling gives the valence edge in r²SCAN. A superlattice of the two, relaxed in r²SCAN, lines them up. An alloy's conduction edge is the centre of its lowest unfolded valley. Its valence edge comes from the centre of its cell's three top levels, split again by the standard three-band formula, with its parents' calculated splitting under this strain and the cell's own strength of spin–orbit coupling.", "check_against_measurements": {"summary": "Against 14 measured junctions between families, the barrier for holes missed by 0.38 eV on average and by up to 0.75. Ten have germanium or its tin alloy as one side, six of them from one laboratory, and all ten steps came out too large in size. Only two join a III–V to a II–VI, and both came out about 0.2 eV too small. The other two, with silicon and copper chloride, came out 0.6 eV too small, and silicon-rich layers were left out of these rules after that was seen. Ten were measured on (001), where the offset depends on the interface's make-up, and all were calculated on (110). Barriers for electrons missed by 0.34 on average, their changes were no better than predicting none, and the gaps weren't scored.", "properties": {"barrier for holes": {"bar": "missed, with values 0.38 eV off on average against a bar of 0.34, though its error in a change is 0.17 where predicting no change has 0.49", "least_change_taken_as_resolved": "0.65 eV"}}, "failed": {"barrier for electrons": "an error in a change of 0.34 eV, against a bar of 0.17 and 0.33 for predicting no change"}}, "limits": "The atoms are at rest and the interfaces abrupt. Each layer is taken as coherent and uniform, whether or not it could be grown so. This method's gaps are mostly too small, by up to about 0.3 eV in cubic III–V compounds, 0.5 in cubic II–VI ones and 0.9 in ZnO, so it can close a narrow gap that is really open. Real interfaces between families mix and dope each other, which is left out. Against the centre of the top levels in cells of 256 atoms, in r²SCAN without spin–orbit coupling, an alloy's valence edge was mostly within 0.04 eV, but up to 0.12 too low in alloys of very unlike anions, whose highest, partly localised level lay up to 0.18 above it. The small cell also mixes the valleys, so the conduction edge can lie 0.3 eV above the cell's lowest level, and is then uncertain by about 0.1.", "definition": "A barrier is the step in energy that a carrier meets in passing from the first layer into the second, as the mean of the superlattice's two interfaces. For electrons it is the second layer's conduction edge less the first's, and for holes the first layer's valence edge less the second's.", "barriers_eV": {"HSE06": {"electrons": -0.093, "holes": -0.934}, "HSE06 with spin–orbit coupling": {"electrons": -0.093, "holes": -0.935}}, "alignment_as_calculated": "of type I, with both carriers in the second layer, though its smaller barrier is near enough to zero for the method's error to change the type", "first_layer": {"material": "In0.1875Al0.8125As", "cell": "one special quasirandom structure of 32 atoms", "unstrained_a_by_Vegards_law_A": 5.744, "mean_strain_in_plane_percent": -1.64, "strain_along_growth_axis_percent": 1.01, "mean_tensile_stress_in_plane_GPa": -2.4, "mean_bond_lengths_A": {"Al–As": 2.443, "In–As": 2.59}, "band_gap_eV": {"HSE06": 1.852, "HSE06 with spin–orbit coupling": 1.777}, "HSE06_valleys_above_conduction_edge_eV": {"X": [0.12, 0.12, 0.0], "Δ": [0.25, 0.25, 0.11], "Γ": [0.52], "L": [0.83, 0.83, 0.58, 0.58]}, "splitting_of_top_two_valence_bands_from_its_parents_under_this_strain_eV": 0.114, "small_cells_own_highest_level_above_the_valence_edge_eV": 0.037, "structure_before_relaxing": {"cell_A": [[7.99, 0.0, 0.0], [0.0, 11.3, 0.0], [0.0, 0.0, 8.204]], "symbols": ["In", "As", "Al", "As", "Al", "As", "Al", "As", "In", "As", "Al", "As", "Al", "As", "Al", "As", "Al", "As", "Al", "As", "Al", "As", "Al", "As", "In", "As", "Al", "As", "Al", "As", "Al", "As"], "positions_A": [[0.0, 0.0, 1.026], [0.0, 1.412, 3.077], [1.998, 2.825, 3.077], [1.998, 4.238, 1.026], [0.0, 0.0, 5.128], [0.0, 1.412, 7.179], [1.998, 2.825, 7.179], [1.998, 4.238, 5.128], [0.0, 5.65, 1.026], [0.0, 7.062, 3.077], [1.998, 8.475, 3.077], [1.998, 9.888, 1.026], [0.0, 5.65, 5.128], [0.0, 7.062, 7.179], [1.998, 8.475, 7.179], [1.998, 9.888, 5.128], [3.995, 0.0, 1.026], [3.995, 1.412, 3.077], [5.993, 2.825, 3.077], [5.993, 4.238, 1.026], [3.995, 0.0, 5.128], [3.995, 1.412, 7.179], [5.993, 2.825, 7.179], [5.993, 4.238, 5.128], [3.995, 5.65, 1.026], [3.995, 7.062, 3.077], [5.993, 8.475, 3.077], [5.993, 9.888, 1.026], [3.995, 5.65, 5.128], [3.995, 7.062, 7.179], [5.993, 8.475, 7.179], [5.993, 9.888, 5.128]]}, "structure_after_relaxing": {"cell_A": [[7.99, 0.0, 0.0], [0.0, 11.3, 0.0], [0.0, 0.0, 8.205]], "symbols": ["In", "As", "Al", "As", "Al", "As", "Al", "As", "In", "As", "Al", "As", "Al", "As", "Al", "As", "Al", "As", "Al", "As", "Al", "As", "Al", "As", "In", "As", "Al", "As", "Al", "As", "Al", "As"], "positions_A": [[-0.0, 0.021, 1.026], [0.0, 1.465, 3.189], [2.017, 2.812, 3.122], [1.997, 4.05, 1.026], [0.0, 0.011, 5.128], [-0.0, 1.465, 7.067], [2.017, 2.812, 7.134], [2.009, 4.246, 5.128], [-0.0, 5.673, 1.026], [-0.0, 7.135, 3.177], [2.009, 8.512, 3.12], [2.09, 9.79, 1.026], [0.0, 5.66, 5.128], [0.0, 7.135, 7.079], [2.009, 8.512, 7.137], [1.998, 9.921, 5.128], [3.995, 0.001, 1.026], [3.995, 1.374, 3.087], [5.973, 2.812, 3.122], [5.993, 4.05, 1.026], [3.995, 0.014, 5.128], [3.995, 1.374, 7.169], [5.973, 2.812, 7.134], [5.981, 4.246, 5.128], [3.995, 5.672, 1.026], [3.995, 7.116, 3.187], [5.981, 8.512, 3.12], [5.9, 9.79, 1.026], [3.995, 5.659, 5.128], [3.995, 7.116, 7.069], [5.981, 8.512, 7.137], [5.992, 9.921, 5.128]]}}, "second_layer": {"material": "Si0.09375Ge0.90625", "cell": "one special quasirandom structure of 32 atoms", "unstrained_a_by_Vegards_law_A": 5.63, "mean_strain_in_plane_percent": 0.36, "strain_along_growth_axis_percent": -0.21, "mean_tensile_stress_in_plane_GPa": 0.7, "mean_bond_lengths_A": {"Ge–Ge": 2.449, "Si–Ge": 2.413, "Si–Si": 2.373}, "band_gap_eV": {"HSE06": 0.825, "HSE06 with spin–orbit coupling": 0.749}, "HSE06_valleys_above_conduction_edge_eV": {"L": [0.02, 0.0, 0.06, 0.07], "Δ": [0.18, 0.18, 0.19], "Γ": [0.26], "X": [0.32, 0.34, 0.31]}, "splitting_of_top_two_valence_bands_from_its_parents_under_this_strain_eV": 0.029, "small_cells_own_highest_level_above_the_valence_edge_eV": 0.006, "structure_before_relaxing": {"cell_A": [[7.99, 0.0, 0.0], [0.0, 11.3, 0.0], [0.0, 0.0, 7.945]], "symbols": ["Si", "Si", "Ge", "Ge", "Ge", "Ge", "Si", "Ge", "Ge", "Ge", "Ge", "Ge", "Ge", "Ge", "Ge", "Ge", "Ge", "Ge", "Ge", "Ge", "Ge", "Ge", "Ge", "Ge", "Ge", "Ge", "Ge", "Ge", "Ge", "Ge", "Ge", "Ge"], "positions_A": [[0.0, 0.0, 0.993], [0.0, 1.412, 2.979], [1.998, 2.825, 2.979], [1.998, 4.238, 0.993], [0.0, 0.0, 4.966], [0.0, 1.412, 6.952], [1.998, 2.825, 6.952], [1.998, 4.238, 4.966], [0.0, 5.65, 0.993], [0.0, 7.062, 2.979], [1.998, 8.475, 2.979], [1.998, 9.888, 0.993], [0.0, 5.65, 4.966], [0.0, 7.062, 6.952], [1.998, 8.475, 6.952], [1.998, 9.888, 4.966], [3.995, 0.0, 0.993], [3.995, 1.412, 2.979], [5.993, 2.825, 2.979], [5.993, 4.238, 0.993], [3.995, 0.0, 4.966], [3.995, 1.412, 6.952], [5.993, 2.825, 6.952], [5.993, 4.238, 4.966], [3.995, 5.65, 0.993], [3.995, 7.062, 2.979], [5.993, 8.475, 2.979], [5.993, 9.888, 0.993], [3.995, 5.65, 4.966], [3.995, 7.062, 6.952], [5.993, 8.475, 6.952], [5.993, 9.888, 4.966]]}, "structure_after_relaxing": {"cell_A": [[7.99, 0.0, 0.0], [0.0, 11.3, 0.0], [0.0, 0.0, 7.946]], "symbols": ["Si", "Si", "Ge", "Ge", "Ge", "Ge", "Si", "Ge", "Ge", "Ge", "Ge", "Ge", "Ge", "Ge", "Ge", "Ge", "Ge", "Ge", "Ge", "Ge", "Ge", "Ge", "Ge", "Ge", "Ge", "Ge", "Ge", "Ge", "Ge", "Ge", "Ge", "Ge"], "positions_A": [[0.004, 0.025, 1.015], [0.001, 1.393, 2.954], [1.967, 2.795, 2.975], [1.994, 4.211, 0.97], [0.004, 0.026, 4.944], [0.027, 1.415, 6.98], [1.993, 2.818, 6.956], [1.989, 4.205, 4.988], [0.005, 5.642, 0.989], [0.005, 7.058, 2.98], [1.993, 8.479, 2.976], [1.966, 9.918, 0.998], [0.005, 5.641, 4.97], [-0.0, 7.065, 6.952], [1.988, 8.486, 6.957], [1.992, 9.895, 4.962], [3.99, 0.004, 0.99], [3.995, 1.415, 2.979], [6.024, 2.794, 2.975], [5.997, 4.234, 0.996], [3.99, 0.004, 4.97], [3.968, 1.437, 6.953], [5.997, 2.817, 6.956], [6.002, 4.227, 4.962], [3.991, 5.636, 0.993], [3.991, 7.064, 2.975], [5.997, 8.479, 2.976], [6.023, 9.924, 0.994], [3.991, 5.635, 4.966], [3.995, 7.071, 6.957], [6.002, 8.486, 6.957], [5.997, 9.902, 4.967]]}}, "superlattice_before_relaxing": {"cell_A": [[7.99, 0.0, 0.0], [0.0, 11.3, 0.0], [0.0, 0.0, 32.301]], "symbols": ["In", "As", "Al", "As", "Al", "As", "Al", "As", "In", "As", "Al", "As", "Al", "As", "Al", "As", "Al", "As", "Al", "As", "Al", "As", "Al", "As", "In", "As", "Al", "As", "Al", "As", "Al", "As", "In", "As", "Al", "As", "Al", "As", "Al", "As", "In", "As", "Al", "As", "Al", "As", "Al", "As", "Al", "As", "Al", "As", "Al", "As", "Al", "As", "In", "As", "Al", "As", "Al", "As", "Al", "As", "Si", "Si", "Ge", "Ge", "Ge", "Ge", "Si", "Ge", "Ge", "Ge", "Ge", "Ge", "Ge", "Ge", "Ge", "Ge", "Ge", "Ge", "Ge", "Ge", "Ge", "Ge", "Ge", "Ge", "Ge", "Ge", "Ge", "Ge", "Ge", "Ge", "Ge", "Ge", "Si", "Si", "Ge", "Ge", "Ge", "Ge", "Si", "Ge", "Ge", "Ge", "Ge", "Ge", "Ge", "Ge", "Ge", "Ge", "Ge", "Ge", "Ge", "Ge", "Ge", "Ge", "Ge", "Ge", "Ge", "Ge", "Ge", "Ge", "Ge", "Ge", "Ge", "Ge"], "positions_A": [[0.0, 0.021, 1.026], [0.0, 1.465, 3.189], [2.017, 2.812, 3.122], [1.997, 4.05, 1.026], [0.0, 0.011, 5.128], [0.0, 1.465, 7.067], [2.017, 2.812, 7.134], [2.009, 4.246, 5.128], [0.0, 5.673, 1.026], [0.0, 7.135, 3.177], [2.009, 8.512, 3.12], [2.09, 9.79, 1.026], [0.0, 5.66, 5.128], [0.0, 7.135, 7.079], [2.009, 8.512, 7.137], [1.998, 9.921, 5.128], [3.995, 0.001, 1.026], [3.995, 1.374, 3.087], [5.973, 2.812, 3.122], [5.993, 4.05, 1.026], [3.995, 0.014, 5.128], [3.995, 1.374, 7.169], [5.973, 2.812, 7.134], [5.981, 4.246, 5.128], [3.995, 5.672, 1.026], [3.995, 7.116, 3.187], [5.981, 8.512, 3.12], [5.9, 9.79, 1.026], [3.995, 5.659, 5.128], [3.995, 7.116, 7.069], [5.981, 8.512, 7.137], [5.992, 9.921, 5.128], [0.0, 0.021, 9.231], [0.0, 1.465, 11.394], [2.017, 2.812, 11.327], [1.997, 4.05, 9.231], [0.0, 0.011, 13.333], [0.0, 1.465, 15.272], [2.017, 2.812, 15.339], [2.009, 4.246, 13.333], [0.0, 5.673, 9.23], [0.0, 7.135, 11.382], [2.009, 8.512, 11.324], [2.09, 9.79, 9.231], [0.0, 5.66, 13.333], [0.0, 7.135, 15.284], [2.009, 8.512, 15.342], [1.998, 9.921, 13.333], [3.995, 0.001, 9.231], [3.995, 1.374, 11.292], [5.973, 2.812, 11.327], [5.993, 4.05, 9.231], [3.995, 0.014, 13.333], [3.995, 1.374, 15.374], [5.973, 2.812, 15.339], [5.981, 4.246, 13.333], [3.995, 5.672, 9.231], [3.995, 7.116, 11.392], [5.981, 8.512, 11.324], [5.9, 9.79, 9.231], [3.995, 5.659, 13.333], [3.995, 7.116, 15.274], [5.981, 8.512, 15.342], [5.992, 9.921, 13.333], [0.004, 0.025, 17.425], [0.001, 1.393, 19.364], [1.967, 2.795, 19.385], [1.994, 4.211, 17.38], [0.004, 0.026, 21.353], [0.027, 1.415, 23.389], [1.993, 2.818, 23.366], [1.989, 4.205, 21.398], [0.005, 5.642, 17.399], [0.005, 7.058, 19.389], [1.993, 8.479, 19.386], [1.966, 9.918, 17.408], [0.005, 5.641, 21.38], [7.99, 7.065, 23.362], [1.988, 8.486, 23.367], [1.992, 9.895, 21.372], [3.99, 0.004, 17.399], [3.995, 1.415, 19.389], [6.024, 2.794, 19.384], [5.997, 4.234, 17.406], [3.99, 0.004, 21.38], [3.968, 1.437, 23.363], [5.997, 2.817, 23.366], [6.002, 4.227, 21.371], [3.991, 5.636, 17.403], [3.991, 7.064, 19.385], [5.997, 8.479, 19.386], [6.023, 9.924, 17.403], [3.991, 5.635, 21.376], [3.995, 7.071, 23.367], [6.002, 8.486, 23.367], [5.997, 9.902, 21.376], [0.004, 0.025, 25.37], [0.001, 1.393, 27.31], [1.967, 2.795, 27.33], [1.994, 4.211, 25.325], [0.004, 0.026, 29.299], [0.027, 1.415, 31.335], [1.993, 2.818, 31.312], [1.989, 4.205, 29.344], [0.005, 5.642, 25.344], [0.005, 7.058, 27.335], [1.993, 8.479, 27.331], [1.966, 9.918, 25.354], [0.005, 5.641, 29.325], [7.99, 7.065, 31.308], [1.988, 8.486, 31.312], [1.992, 9.895, 29.318], [3.99, 0.004, 25.345], [3.995, 1.415, 27.334], [6.024, 2.794, 27.33], [5.997, 4.234, 25.352], [3.99, 0.004, 29.325], [3.968, 1.437, 31.308], [5.997, 2.817, 31.311], [6.002, 4.227, 29.317], [3.991, 5.636, 25.349], [3.991, 7.064, 27.331], [5.997, 8.479, 27.331], [6.023, 9.924, 25.349], [3.991, 5.635, 29.321], [3.995, 7.071, 31.312], [6.002, 8.486, 31.312], [5.997, 9.902, 29.322]]}, "superlattice_after_relaxing": {"cell_A": [[7.99, 0.0, 0.0], [0.0, 11.3, 0.0], [0.0, 0.0, 32.301]], "symbols": ["In", "As", "Al", "As", "Al", "As", "Al", "As", "In", "As", "Al", "As", "Al", "As", "Al", "As", "Al", "As", "Al", "As", "Al", "As", "Al", "As", "In", "As", "Al", "As", "Al", "As", "Al", "As", "In", "As", "Al", "As", "Al", "As", "Al", "As", "In", "As", "Al", "As", "Al", "As", "Al", "As", "Al", "As", "Al", "As", "Al", "As", "Al", "As", "In", "As", "Al", "As", "Al", "As", "Al", "As", "Si", "Si", "Ge", "Ge", "Ge", "Ge", "Si", "Ge", "Ge", "Ge", "Ge", "Ge", "Ge", "Ge", "Ge", "Ge", "Ge", "Ge", "Ge", "Ge", "Ge", "Ge", "Ge", "Ge", "Ge", "Ge", "Ge", "Ge", "Ge", "Ge", "Ge", "Ge", "Si", "Si", "Ge", "Ge", "Ge", "Ge", "Si", "Ge", "Ge", "Ge", "Ge", "Ge", "Ge", "Ge", "Ge", "Ge", "Ge", "Ge", "Ge", "Ge", "Ge", "Ge", "Ge", "Ge", "Ge", "Ge", "Ge", "Ge", "Ge", "Ge", "Ge", "Ge"], "positions_A": [[0.006, 0.003, 1.008], [-0.001, 1.354, 3.241], [2.013, 2.694, 3.15], [1.997, 3.98, 1.056], [-0.0, -0.094, 5.178], [-0.0, 1.358, 7.121], [2.015, 2.71, 7.151], [2.008, 4.146, 5.146], [0.002, 5.635, 1.036], [0.001, 7.026, 3.238], [2.009, 8.394, 3.167], [2.08, 9.737, 1.102], [-0.0, 5.555, 5.178], [0.0, 7.033, 7.124], [2.009, 8.408, 7.164], [1.999, 9.82, 5.162], [3.988, -0.046, 1.071], [3.996, 1.274, 3.157], [5.977, 2.699, 3.169], [5.993, 4.005, 1.105], [3.995, -0.092, 5.182], [3.995, 1.277, 7.207], [5.975, 2.709, 7.16], [5.982, 4.147, 5.162], [3.993, 5.639, 1.017], [3.994, 7.004, 3.239], [5.981, 8.396, 3.157], [5.91, 9.751, 1.094], [3.995, 5.555, 5.178], [3.994, 7.01, 7.121], [5.981, 8.408, 7.162], [5.992, 9.818, 5.157], [0.0, -0.075, 9.294], [0.0, 1.366, 11.472], [2.018, 2.709, 11.33], [1.995, 3.951, 9.243], [-0.0, -0.092, 13.418], [-0.0, 1.354, 15.415], [1.997, 2.796, 15.36], [2.004, 4.154, 13.312], [0.0, 5.577, 9.276], [0.0, 7.054, 11.421], [2.012, 8.42, 11.335], [2.091, 9.693, 9.249], [0.0, 5.559, 13.354], [0.0, 7.006, 15.34], [1.986, 8.452, 15.369], [1.999, 9.819, 13.336], [3.995, -0.1, 9.255], [3.995, 1.273, 11.308], [5.972, 2.709, 11.331], [5.995, 3.952, 9.248], [3.995, -0.083, 13.346], [3.995, 1.376, 15.326], [5.994, 2.796, 15.353], [5.986, 4.156, 13.308], [3.995, 5.573, 9.289], [3.995, 7.023, 11.455], [5.978, 8.42, 11.335], [5.9, 9.693, 9.247], [3.995, 5.568, 13.404], [3.995, 7.032, 15.38], [6.004, 8.451, 15.371], [5.991, 9.819, 13.337], [-0.001, 0.071, 17.437], [0.001, 1.498, 19.326], [1.965, 2.9, 19.36], [1.994, 4.27, 17.333], [0.006, 0.126, 21.308], [0.029, 1.515, 23.34], [1.993, 2.916, 23.348], [1.99, 4.298, 21.379], [-0.001, 5.681, 17.411], [0.002, 7.171, 19.35], [1.993, 8.592, 19.347], [1.95, 9.963, 17.322], [0.005, 5.737, 21.334], [7.99, 7.165, 23.318], [1.989, 8.587, 23.343], [1.992, 9.993, 21.344], [3.996, 0.025, 17.394], [3.995, 1.52, 19.335], [6.026, 2.9, 19.347], [5.996, 4.269, 17.322], [3.99, 0.104, 21.333], [3.966, 1.535, 23.325], [5.997, 2.915, 23.342], [5.999, 4.322, 21.342], [3.996, 5.675, 17.429], [3.993, 7.18, 19.351], [5.997, 8.592, 19.36], [6.04, 9.959, 17.328], [3.989, 5.733, 21.331], [3.996, 7.172, 23.317], [6.002, 8.589, 23.345], [5.999, 10.005, 21.354], [0.005, 0.131, 25.315], [0.002, 1.5, 27.238], [1.964, 2.901, 27.323], [1.994, 4.311, 25.308], [0.005, 0.136, 29.205], [0.036, 1.513, 31.209], [2.02, 2.84, 31.274], [2.001, 4.308, 29.354], [0.005, 5.741, 25.299], [0.005, 7.145, 27.296], [1.99, 8.573, 27.319], [1.964, 10.019, 25.337], [0.007, 5.741, 29.296], [7.99, 7.167, 31.267], [2.009, 8.544, 31.249], [1.995, 10.021, 29.296], [3.991, 0.105, 25.316], [3.995, 1.525, 27.304], [6.027, 2.9, 27.321], [5.996, 4.335, 25.331], [3.991, 0.12, 29.295], [3.956, 1.419, 31.361], [5.967, 2.824, 31.263], [5.992, 4.335, 29.324], [3.991, 5.737, 25.294], [3.992, 7.167, 27.267], [6.001, 8.574, 27.32], [6.028, 10.026, 25.333], [3.99, 5.737, 29.239], [3.996, 7.14, 31.219], [5.982, 8.546, 31.248], [5.995, 10.028, 29.301]]}, "run_times": ["r²SCAN+rVV10 relaxation of a strained layer in VASP, 2 runs (32 atoms): 1,149 to 2,085 s each on 16 vCPUs (AMD EPYC).", "r²SCAN and HSE06 levels of a strained layer in VASP, 2 runs (32 atoms): 650 to 5,006 s each on 16 vCPUs (AMD EPYC, Intel Xeon).", "r²SCAN levels of a strained layer, without and with spin–orbit coupling, in VASP, 2 runs (32 atoms): 328 to 1,039 s each on 16 vCPUs (AMD EPYC).", "r²SCAN relaxation of the superlattice in VASP (128 atoms): 1,943 s on 60 vCPUs (AMD EPYC)."]}